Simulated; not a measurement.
{"formula": "Ca2BiGaO6", "space_group": "P2_1/c", "property": "point defect", "of": {"defect": "Ga vacancy"}, "method": {"name": "HSE06 supercell at one k-point, with the atoms held where r²SCAN left them after a search in PBEsol, and corrected for its size", "program": "VASP 6.6.1, with our DFT code for the band gap and the permittivities, and pydefect 0.10.1 for the correction"}, "notes": ["Charges from +3 to −3 were calculated, in a supercell of 80 atoms whose images lie 11.0 Å apart. There, at one mean-value k-point, away from Γ, VASP relaxed 59 defect structures with PBEsol, and then, with r²SCAN, the best at each charge that the defect held. A relaxation stops, often at its first step in the second functional, once it is predicted to gain under 4 meV more in the first or 8 meV in the second, and that gain is counted. One that runs out of steps may have up to 50 meV left. The size correction (after Kumagai and Oba) uses a static permittivity of 17 to 24 by axis.", "At a charge of −1 or above, the vacancy's holes can bond the anions around it in many ways. So further starting structures brought those anions together, or moved one towards the empty site. The most promising new structures, if any, were also relaxed in r²SCAN, and count where it finds them clearly lower. A still lower one isn't ruled out.", "Only the nearest neighbours are listed, so longer bonds may be left out.", "In such a compound of Bi, HSE06's gap may be too wide as well as too narrow, and the levels' depths err with it.", "The remaining notes are on the crystal's structure and ground state.", "The gap in r²SCAN is typically 20 to 30% too narrow, by our tests."], "caution": "Some of these results are doubtful; see the notes after them.", "structure": {"cell": {"a": 5.487, "b": 5.65, "c": 9.539, "beta": 124.71}, "sites": [["Ca", "4e", 0.2663, 0.0554, 0.7512], ["Bi", "2a", 0, 0, 0], ["Ga", "2d", 0.5, 0, 0.5], ["O", "4e", 0.1553, 0.0369, 0.2575], ["O", "4e", 0.2585, 0.6955, 0.0529], ["O", "4e", 0.3626, 0.2083, 0.0536]], "relaxed_in": "r²SCAN", "starting_structure": "a calculated one from the Alexandria database"}, "values": {"host_band_gap_eV": 2.75, "stable_charges": [3, 1, -3], "transition_levels": [{"charges": "+3/+1", "above_valence_band_eV": 1.18, "below_conduction_band_eV": 1.56}, {"charges": "+1/-3", "above_valence_band_eV": 1.77, "below_conduction_band_eV": 0.98}]}, "ground_state": {"method": "r²SCAN", "program": "our DFT code", "energy_above_hull_meV_per_atom": 8, "magnetic_order": "none"}, "notes_on_the_results": {"notes": ["VASP then ran HSE06 on seven of the defect's structures and on the perfect cell, with the atoms held. Those are the states that were stable in r²SCAN or might become so, and the hybrid hasn't tested any other charge. The valence-band top is the perfect cell's highest level, moved by r²SCAN's step from its k-point to the true top, and the gap of 2.7 eV is HSE06's by our DFT code. These values leave out spin–orbit coupling, which widens the ground state's gap by 0.02 eV.", "As the Fermi level rises through the gap, the defect's charge goes from +3 to +1, then −3. (+3/+1) lies 1.18 eV above the valence-band top and 1.56 eV below the conduction-band bottom. It takes more than one electron at once (negative U), and there the charge +2 lies 0.58 eV higher. (+1/−3) lies 1.77 eV above the valence-band top and 0.98 eV below the conduction-band bottom. It takes more than one electron at once (negative U), and there the charge 0 lies 0.17 eV higher, −1 lies 0.29 eV higher and −2 lies 1.05 eV higher.", "Counting from the valence-band top, the study from r²SCAN's energies, in the same gap, has (+3/+1) at 1.12 eV; (+1/−3) at 1.71 eV.", "At a charge of −3, its 6 nearest O (at first 2.00 Å away) move about 0.15 Å outwards. At a charge of +1, one O atom nearby moves 1.6 Å, and then has 2 O at 1.41 to 1.47 Å. At a charge of +3, one O atom nearby moves 1.9 Å, into the empty site, and then has 2 O at 1.37 to 1.54 Å, while one other O atom moves 1.3 Å, and 4 atoms have between them formed 3 O–O bonds of 1.37 to 1.54 Å.", "At a charge of 0, HSE06 leaves a force of 1.8 eV/Å, net of any in the perfect cell, on an atom of a localised state that misses being stable by 0.17 eV, so that state might gain up to some tenths of an eV by relaxing."], "on_the_method": {"known_error": "This sort of defect wasn't checked systematically, but donors' levels deeper than 0.1 eV were 0.3 eV from measured ones on average, and anion vacancies' 0.5 eV."}}, "run_times": {"this_property": ["Our DFT code, r²SCAN single point (20 atoms, 36 k-points): 17 s on 4 vCPUs (Intel Xeon).", "Our DFT code, HSE06 single point with band energies (20 atoms, 40 k-points, bands at 3 k-points): 2.1 min on 16 vCPUs (Intel Xeon).", "Our DFT code, r²SCAN single point with band energies (20 atoms, 72 k-points, bands at 4 k-points): 31 s on 4 vCPUs (Intel Xeon).", "Our DFT code, r²SCAN DFPT Γ-point phonons, permittivity and Born charges with their ground state (20 atoms, 75 k-points, further k-points of its own for the field's response): 2.8 min on 16 vCPUs (Intel Xeon).", "pydefect, finite-size charge corrections, 73 runs: 2 to 4 s each on 4 vCPUs, summing to 2.9 min.", "Its runs, timed or not, include those on the perfect crystal, and the semilocal search for the defect's structures."]}}